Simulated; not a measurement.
{"formula": "Ca3SnS4", "space_group": "P4/mmm", "property": "surface energy and band edges", "of": {"face": "(0 0 1)", "termination": "half a plane of SnS, with CaS at 2.90 Å beneath it as cut"}, "method": {"name": "r²SCAN on a slab, with HSE06 for the band edges that are marked so", "program": "dft", "known_error": "In our tests on ten faces, ionisation energies were on average 0.4 eV off in HSE06 and 0.8 in r²SCAN, and up to 1.1 and 1.7 too low (MgO), and seven faces' affinities 0.3 and 0.4 eV off on average, and up to 0.9 and 1.2; the surface energy is untested."}, "notes": ["The cut leaves half of one plane on each side, and a face that ends in a whole plane can have very different values.", "The cut breaks 18.3 Sn–S (2.86 to 2.91 Å) and 6.1 Ca–S (2.88 Å) bonds per nm², for the two new faces together.", "The slab is bare and stoichiometric. A learned potential (PET-OMat) chose its cut and starting positions, from which r²SCAN relaxed it, with its middle held. A reconstruction may have been missed.", "The values leave out spin–orbit coupling."], "values": {"surface_energy_J_per_m2": 0.37, "ionisation_energy_eV": 4.18, "electron_affinity_eV": 3.62, "ionisation_energy_hse06_eV": 4.31, "electron_affinity_hse06_eV": 3.58, "gap_at_face_eV": 0.55, "tensile_surface_stress_averaged_over_directions_N_per_m": 1.3, "outer_atoms_move_out_from_slab_middle_A": {"Sn": -0.16, "S": -0.09}}, "structure": {"cell": {"a": 4.05, "c": 11.494}, "sites": [["Ca", "1a", 0, 0, 0], ["Ca", "2h", 0.5, 0.5, 0.2491], ["Sn", "1b", 0, 0, 0.5], ["S", "1c", 0.5, 0.5, 0], ["S", "1d", 0.5, 0.5, 0.5], ["S", "2g", 0, 0, 0.2468]], "relaxed_in": "r²SCAN", "starting_structure": "a calculated one from the Alexandria database", "slab": {"atoms": 32, "thickness_A": 23.0, "surface_cell": {"a": 4.05, "b": 8.1, "gamma": 90.0}}}, "ground_state": {"method": "r²SCAN", "program": "dft", "energy_above_hull_meV_per_atom": 34, "magnetic_order": "none"}, "notes_on_the_results": {"notes": ["Another cut of this face gives 0.32 J/m², as the mean of its two sides.", "The remaining notes are on the crystal's structure and ground state.", "At its size, the gap in r²SCAN is typically 20 to 40% too narrow, by our tests, and can be under half the real one."]}, "run_times": {"this_property": ["The learned potential PET-OMat, first guess at the structure, which DFT may not use (8 atoms): 9 s on 4 vCPUs (Intel Xeon).", "The learned potential PET-OMat, screening and relaxations of candidate slabs, 3 runs (at most 128 atoms): from 23 s (1 face) to 4.4 min (14 faces) on 16 vCPUs, summing to 5.9 min.", "r²SCAN single point, 16 runs: from 9 s (8 atoms, 75 k-points) to 83 s (32 atoms, 6 k-points, cell with vacuum) on 4 vCPUs (Intel Xeon), summing to 7.8 min.", "r²SCAN single point, 8 runs (cell with vacuum): from 22 s (64 atoms, 3 k-points) to 66 s (96 atoms, 4 k-points) on 16 vCPUs (Intel Xeon), summing to 5.2 min.", "r²SCAN relaxation in a fixed cell, 3 runs (cell with vacuum): from 15 s (8 atoms, 16 k-points, 4 steps) to 35 s (16 atoms, 8 k-points, 5 steps) on 4 vCPUs (Intel Xeon), summing to 80 s.", "r²SCAN relaxation in a fixed cell, 7 runs (cell with vacuum): from 21 s (32 atoms, 6 k-points, 4 steps) to 94 s (96 atoms, 3 k-points, 5 steps) on 16 vCPUs (Intel Xeon), summing to 5.2 min.", "r²SCAN single point with band energies, 5 runs (cell with vacuum): from 15 s (16 atoms, 49 k-points, bands at 23 k-points) to 4.2 min (96 atoms, 4 k-points, bands at 13 k-points) on 16 vCPUs (Intel Xeon), summing to 8.0 min.", "r²SCAN single point with band energies, 2 runs (8 atoms, bands at 1 k-point): 8 s (147 k-points) and 11 s (36 k-points) on 4 vCPUs (Intel Xeon).", "HSE06 single point with band energies (8 atoms, 147 k-points, bands at 4 k-points): 26 s on 16 vCPUs (Intel Xeon).", "HSE06 single point, 5 runs (cell with vacuum): from 20 s (8 atoms, 16 k-points) to 3.8 min (64 atoms, 3 k-points) on 16 vCPUs (Intel Xeon), summing to 6.5 min.", "Together these used 9.0 vCPU-hours.", "These runs were for 5 cuts of its faces together."]}}